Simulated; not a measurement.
{"formula": "CuCrO2", "space_group": "R-3m", "property": "the elastic constants, and the bulk, shear and Young's moduli", "method": {"name": "small strains, starting from the crystal as relaxed in LAK", "program": "VASP 6.6.1", "run_in": "LAK", "as_run": ["VASP strained the relaxed crystal, in LAK."], "in_general": "The cell is strained slightly along each independent direction, its atoms are relaxed, and the elastic constants are read from the stresses, in the ground state's own method and magnetic order. The moduli are Hill's means for a dense polycrystal at 0 K. They say how a perfect crystal gives at first, and nothing of when it yields or breaks. Our DFT code, VASP or ABINIT gives the forces and stresses, and our own scripts fit the constants to them. Outside our DFT code they also relax the atoms, and they correct VASP's stress for its cutoff."}, "notes": ["VASP strained the relaxed crystal, in LAK."], "caution": "Some of these results are doubtful; see the notes after them.", "structure": {"cell": {"a": 3.03, "c": 17.208}, "sites": [["Cu", "3a", 0, 0, 0], ["Cr", "3b", 0, 0, 0.5], ["O", "6c", 0, 0, 0.1085]], "relaxed_in": "LAK", "starting_structure": "a measured one from the Crystallography Open Database"}, "values": {"bulk_modulus_in_GPa": null, "shear_modulus_in_GPa": null, "Young's_modulus_in_GPa": null}, "notes_on_the_results": {"notes": ["Stiffness: no reliable result. A strained cell lies 0.3 meV per atom higher than it would if its stress were linear in the strain, so the stresses give no reliable elastic constants. That can happen where a strain lets an open shell's orbitals or spins settle into another state, or where the crystal is near an instability.", "A linear fit to the stresses all the same gives, in GPa, C₁₁ = 253, C₁₂ = 84.5, C₁₃ = 113, C₃₃ = 467, C₄₄ = 43.0, C₁₄ = −4.2 (atoms relaxed under strains of about 1%, x along a and y in the plane of a and b). Hill's mean of those gives a bulk modulus of 169 GPa and a shear modulus of 70.9 GPa. These numbers may be far off, and don't count as results."]}, "run_times": {"this_calculation": ["The learned potential PET-OMat, finite-difference Hessian to precondition DFT's relaxation, 5 runs (4 atoms): 8 to 10 s each on 4 vCPUs (Intel Xeon), summing to 45 s.", "VASP, LAK relaxation in a fixed cell for the elastic constants, 4 runs (4 atoms, 400 k-points, spin-polarised): from 1.9 min (2 steps) to 2.9 min (3 steps) on 16 vCPUs (Intel Xeon), summing to 9.8 min.", "VASP, LAK relaxation in a fixed cell for the elastic constants (4 atoms, 400 k-points, spin-polarised, 2 steps): 2.1 min on 4 vCPUs (AMD EPYC).", "Together these used 2.8 vCPU-hours."]}}